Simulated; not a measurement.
{"formula": "CaCoIn6", "space_group": "P4/mmm", "property": "plasma frequency and Fermi velocity", "method": {"name": "r²SCAN", "program": "The DFT code and BoltzTraP2 26.3.1", "known_error": "In our tests on 28 metals, its plasma frequencies missed the measured ones by 13% in the median and were mostly too high, most of all in the magnets Fe and FeSn, at 1.7 and 2.6 times the measured."}, "notes": ["BoltzTraP2 interpolated the bands from 2360 irreducible k-points. The sums over the Fermi surface are at 300 K, without spin–orbit coupling. The plasma frequency is Drude's, unscreened. All electrons are taken to have one mean free path λ, which isn't calculated. Correlations that make electrons heavier are left out.", "These are the figures of the magnetic order that is given, and can change much with that order.", "The remaining notes are on the crystal's structure and ground state.", "r²SCAN puts the magnetic metals Cr, Fe and Co too low in energy beside many of their compounds, so one that has been made can seem unstable, most of all where that element is among its competing phases."], "caution": "The crystal's structure or ground state is in some doubt; see the notes after the results.", "structure": {"cell": {"a": 4.44, "c": 9.842}, "sites": [["Ca", "1a", 0, 0, 0], ["Co", "1b", 0, 0, 0.5], ["In", "2h", 0.5, 0.5, 0.1416], ["In", "4i", 0, 0.5, 0.3462]], "relaxed_in": "r²SCAN", "starting_structure": "a guess, made by putting other elements into a known structure and scaling its cell"}, "values": {"plasma_frequency_eV": 3.74, "rms_fermi_velocity_1e5_m_per_s": 5.31, "resistivity_times_mean_free_path_1e-16_ohm_m2": 20.5, "lowest_plasma_frequency_eV": 3.7, "highest_plasma_frequency_eV": 3.8, "resistivity_times_mean_free_path_along_best_axis_1e-16_ohm_m2": 20.0, "resistivity_times_mean_free_path_along_worst_axis_1e-16_ohm_m2": 21.6}, "ground_state": {"method": "r²SCAN", "program": "dft", "energy_above_hull_meV_per_atom": 76, "magnetic_order": "antiferromagnetic"}, "notes_on_the_results": {"notes": ["The plasma frequency is 3.70 eV in the ab plane and 3.80 along c, with a root mean square of 3.74. On their own k-mesh, these sums have 0.46 states per eV and atom at the Fermi level.", "The resistivity times λ is 20.0 × 10⁻¹⁶ Ω m² in the ab plane and 21.6 along c, with a harmonic mean of 20.5.", "The remaining notes are on the crystal's structure and ground state.", "Only some starts reach its moments, and DFT often gives such a metal moments that the real one lacks, so this one's may not be real."]}, "run_times": {"this_property": ["r²SCAN single point with band energies, 15 runs (16 atoms, 243 k-points, spin-polarised): from 30 s (bands at 30 k-points) to 2.4 min (bands at 320 k-points) on 16 vCPUs, summing to 24 min.", "BoltzTraP2, band interpolation and Boltzmann transport, 6 runs (16 atoms): from 6 s (14 bands, 30 irreducible k-points) to 40 s (16 bands, 2,360 irreducible k-points) on 4 vCPUs (AMD EPYC), summing to 80 s.", "Together these used 6.4 vCPU-hours."]}}